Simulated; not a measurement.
{"material": "amorphous B₅₃Mg₄₇ oxynitride with 32% N", "nominal_atomic_percent": {"B": 25.35, "Mg": 22.48, "N": 16.69, "O": 35.47}, "how_its_cells_were_made": "The learned potential PET-MAD-S 1.6 cooled 6 melts of about 101 atoms (starting temperature 2600 to 3200 K) at 71 to 89 K/ps, with its pressure corrected to DFT's, to 45% of their starting temperature, and then to 300 K in a few ps. VASP, in r²SCAN+rVV10 without spin, then relaxed each glass's atoms and volume at 0 K. Springs kept the hot anions from pairing. So fast a quench leaves more disorder than a real glass has, and the composition may really crystallise or unmix.", "caution": "Some of these results are doubtful; see the notes after them.", "cell": "Number 3 of 6. One cell's values scatter about the glass's.", "atoms_in_the_cell": {"B": 25, "Mg": 23, "N": 17, "O": 35}, "structure": {"method": "A learned potential's quench, last relaxed in r²SCAN+rVV10 by our DFT code.", "cubic_cell_side_angstrom": 10.154, "positions_angstrom": {"B": [[2.77, 4.05, 6.99], [7.67, 6.87, 2.09], [0.14, 9.86, 10.0], [7.33, 3.44, 2.02], [1.29, 5.07, 4.94], [4.75, 9.33, 3.81], [8.54, 7.92, 6.34], [1.36, 5.18, 9.12], [9.3, 5.28, 8.96], [4.82, 0.19, 1.8], [2.04, 6.65, 2.98], [5.8, 5.17, 2.94], [5.07, 1.17, 8.41], [4.78, 4.28, 5.2], [7.83, 9.33, 2.29], [7.75, 4.85, 7.06], [6.87, 0.15, 4.26], [2.49, 6.98, 0.44], [9.71, 1.15, 8.18], [1.8, 0.85, 4.25], [3.39, 4.24, 9.46], [6.78, 8.38, 0.27], [0.95, 8.34, 6.5], [8.59, 9.33, 8.28], [3.43, 4.73, 3.52]], "Mg": [[9.65, 4.58, 2.87], [4.31, 1.61, 6.02], [7.04, 1.11, 0.33], [2.01, 1.11, 7.64], [6.37, 7.48, 4.37], [7.37, 6.64, 8.63], [4.72, 5.64, 7.91], [5.08, 3.12, 0.44], [2.16, 2.52, 1.78], [10.07, 3.77, 6.94], [4.86, 8.67, 8.8], [3.53, 9.17, 6.3], [9.83, 2.84, 0.17], [9.65, 7.22, 4.3], [9.81, 7.43, 0.63], [9.29, 1.58, 2.99], [2.18, 9.12, 2.21], [3.49, 6.64, 5.42], [7.26, 2.88, 5.0], [9.36, 0.47, 5.84], [2.37, 7.32, 8.19], [4.81, 2.16, 3.35], [4.74, 7.26, 1.39]], "N": [[0.28, 1.03, 9.45], [0.19, 4.32, 8.99], [2.29, 5.54, 3.96], [8.53, 0.47, 7.8], [1.34, 6.42, 9.87], [4.31, 0.3, 7.75], [2.61, 4.88, 8.34], [9.79, 8.52, 5.97], [5.19, 1.39, 1.47], [5.33, 3.05, 5.13], [7.71, 8.15, 1.34], [6.42, 6.36, 2.57], [7.35, 9.11, 3.59], [2.81, 6.7, 1.8], [5.42, 0.33, 4.4], [4.77, 5.25, 4.01], [4.43, 9.16, 2.36]], "O": [[3.0, 3.2, 0.1], [3.38, 7.84, 9.91], [7.84, 1.09, 4.66], [2.35, 0.87, 2.96], [7.92, 8.24, 7.61], [0.2, 1.83, 7.13], [3.06, 2.72, 7.14], [4.65, 4.76, 9.65], [1.19, 7.68, 3.3], [2.63, 0.61, 5.34], [8.86, 5.58, 7.62], [10.13, 5.23, 4.66], [9.42, 8.91, 9.33], [0.29, 3.01, 1.99], [8.15, 3.76, 6.4], [3.95, 4.83, 6.23], [8.06, 3.39, 3.18], [4.41, 8.26, 4.65], [5.79, 2.01, 9.03], [7.88, 7.09, 5.5], [8.92, 6.41, 2.47], [0.45, 1.0, 4.36], [1.67, 9.2, 7.36], [8.67, 5.97, 9.92], [6.55, 5.32, 7.43], [8.26, 0.39, 1.77], [7.72, 2.99, 0.81], [6.04, 7.3, 9.9], [1.71, 7.21, 6.22], [6.01, 3.96, 2.19], [3.35, 3.54, 2.92], [1.6, 4.32, 6.07], [0.76, 9.24, 0.88], [6.45, 9.54, 9.83], [4.22, 7.48, 7.3]]}}, "density": {"method": "The volume that VASP's r²SCAN+rVV10 gave after the learned potential's quench.", "known_error": "It was 4% from the measured density (root mean square) in 45 oxide glasses and dense films.", "g_per_cm3": 2.58}, "thermal_conductivity": {"method": "Calculated by the harmonic theory of Allen and Feldman, in r²SCAN+rVV10 without spin, by our plane-wave PAW DFT code. That relaxed the cell's atoms again at its volume, to 0.003 eV/Å, and found its force constants by perturbation theory, at 500 eV and Γ. They were interpolated to 4×4×4 wavevectors, with the long-ranged forces of the Born charges. A mode's diffusivity sums its couplings to the others by the heat flux, and we gave that sum's delta function a Gaussian's standard deviation of 1.6 meV, which is four spacings of the lower half of the modes. The modes have Bose–Einstein statistics, and the structure is frozen at every temperature. Anharmonicity, the long free paths of sound waves, any electrons' heat and a film's interfaces are left out.", "known_error": "It usually reads low, and it failed its check on films. For about 55 bulk oxide glasses at room temperature, it gave a median 0.8 of the measured value, and 0.65 to 1.1 for eight in ten. About a quarter of those were measured as diffusivities, which we multiplied by our own heat capacities. For 19 oxide and nitride films the median was 0.8 too, but that range was 0.5 to 1.6, and it predicted the changes between one laboratory's films no better than assuming none. In–Zn and In–Ga–Zn oxides read 0.45 to 0.75, and no oxide of Hf or Zr could be checked. Other temperatures are nearly unchecked, and the cold values can be much lower still, as Si₃N₄'s was at 100 K.", "at_300_k_w_per_m_k": 1.0, "along_x_y_and_z_at_300_k_w_per_m_k": [0.965, 1.02, 1.02], "by_temperature_w_per_m_k": {"100 K": 0.468, "150 K": 0.684, "200 K": 0.83, "250 K": 0.93, "300 K": 1.0, "400 K": 1.1, "500 K": 1.15, "600 K": 1.19}}, "dielectric_response": {"method": "Perturbation theory in r²SCAN+rVV10 by our DFT code, on a shifted 2×2×2 mesh, with the ions' part from the harmonic modes at Γ. One soft mode can dominate that part in a cell.", "known_error": "These weren't themselves checked against measurements. In 356 oxide cells both constants were a median 2% above those of a method in VASP, whose static constant erred by about 25% against measured oxides. That one was 1.6 to 1.8 times too high for five of nine films with much La or Zr, and only 0.4 to 0.6 of the four highest measured constants, those of Nb₂O₅, SrTa₂O₆, LaLuO₃ and a bismuth borate.", "electronic_dielectric_constant": 2.96, "static_dielectric_constant": 9.89, "mean_born_charges_e": {"B": 1.95, "Mg": 2.03, "N": -2.0, "O": -1.76}}, "notes_on_the_results": {"caution": ["In this cell, as last relaxed in r²SCAN+rVV10 by our DFT code, boron has only two neighbours within 2 Å at 2 of 25 sites. The learned potential's fast quench often leaves such atoms, which a real glass needn't have. In r²SCAN+rVV10, cells with them typically have a harmonic mode at 1,800 to 2,100 cm⁻¹, which cells without them lack."]}, "run_times": ["r²SCAN+rVV10 relaxation, perturbation theory with a field and Allen–Feldman sums in our DFT code (100 atoms): 411 s on 16 vCPUs (AMD EPYC)."]}